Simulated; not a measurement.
{"formula": "Na2CrBr4", "space_group": "C2/m", "property": "orbital make-up of the electronic states", "method": {"name": "r²SCAN+U+rVV10 (U = 1 eV on Cr), with Löwdin's projections of the states", "program": "our DFT code", "known_error": "In our tests on eleven compounds of Cr to Ni, VASP's U, which acts on other orbitals than our DFT code's, gave the d states 1 to 9 points more of the valence edge, in one made the lowest empty state another band's, and moved the d states' centre up by up to 0.4 eV and the anion's p down by up to 0.6 in the five where those were compared, while another choice of orbitals often changes a share by 10 to 60% of itself."}, "notes": ["Our DFT code projects the states on free atoms' orbitals, made orthogonal by Löwdin's method, and our own script averages over energy, so counts and shares are approximate.", "A shell's centre is the mean energy of the middle 80% of its filled states, over all its element's atoms, and its marks are the means around their 10% and 90% points. Its count includes its share of the bonds, so a formally empty shell has one too.", "Energies are from the valence-band top, and states are counted down to −17 eV. A shell may have gaps between its marks, so its centre is a mean and needn't be a level. Weight in a distant band can pull a mark far out, and the centre too.", "The U lowers the filled states of the shell that it acts on and raises the empty ones, so these figures depend on its size.", "The shares of the highest filled and the lowest empty state are means over any states that are degenerate with them. Those within 0.3 eV can differ, since a flatter band nearby can outweigh that state.", "The rest of the states lies in shells that aren't named, such as most elements' outer s, or in no orbital, as between the atoms. Most metals' empty p shells aren't projected on, so their neighbours' counts and shares take in part of that weight.", "These states are calculated without spin–orbit coupling, which would split Br 4p.", "The remaining notes are on the crystal's structure and ground state.", "In our tests on five chlorides and bromides, the gap in r²SCAN with a U was up to 1.5 eV too narrow.", "r²SCAN+U+rVV10 can choose the wrong magnetic order, or give one to a crystal that really has none."], "caution": "The crystal's structure or ground state is in some doubt; see the notes after the results.", "values": {"filled_shells": {"Cr 3d": {"electrons_per_atom": 4.6, "centre_eV": -1.73, "lower_mark_eV": -3.8, "upper_mark_eV": -0.3}, "Br 4p": {"electrons_per_atom": 5.6, "centre_eV": -2.95, "lower_mark_eV": -4.1, "upper_mark_eV": -1.9}}, "shares_within_0.3_eV_of_the_valence_band_top_percent": {"Cr 3d": 65, "Br 4p": 31, "the rest": 4}, "shares_within_0.3_eV_of_the_conduction_band_bottom_percent": {"Cr 3d": 68, "Br 4p": 28, "the rest": 5}, "shares_of_the_highest_filled_state_percent": {"Cr 3d": 63, "Br 4p": 34, "the rest": 4}, "shares_of_the_lowest_empty_state_percent": {"Cr 3d": 68, "Br 4p": 26, "the rest": 6}}, "structure": {"cell": {"a": 8.295, "b": 11.419, "c": 4.084, "beta": 90.61}, "sites": [["Na", "4e", 0.25, 0.25, 0], ["Cr", "2c", 0, 0, 0.5], ["Br", "4h", 0, 0.2268, 0.5], ["Br", "4i", 0.2304, 0, 0.9241]], "relaxed_in": "r²SCAN+U+rVV10 (U = 1 eV on Cr)", "starting_structure": "a calculated one, made by putting other elements into a structure from the Materials Project or the Crystallography Open Database and relaxing it with the learned potential PET-OMat"}, "ground_state": {"method": "r²SCAN+U+rVV10", "program": "our DFT code", "energy_above_hull_meV_per_atom": 16, "magnetic_order": "antiferromagnetic"}, "notes_on_the_results": {"notes": ["The remaining notes are on the crystal's structure and ground state.", "The electrons with a U may settle in several states, and this is the lowest that a search found in this cell."]}, "run_times": {"this_property": ["Our DFT code, r²SCAN+U+rVV10 single point with density of states (14 atoms, 80 k-points, 810-point k-mesh for the density of states, spin-polarised): 83 s on 16 vCPUs (Intel Xeon)."]}}